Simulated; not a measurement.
{"formula": "GeSi", "crystal": "ordered SiGe", "space_group": "F-43m", "property": "how much a point defect lowers the lattice thermal conductivity", "of": {"defect": "Se on Ge's site", "site": "4a (0, 0, 0)", "charge": 2, "unpaired_electrons": 0, "guest's_distance_from_that_site_in_r²SCAN_Å": 0.0, "masses_amu": {"Se": 79.0, "Ge": 72.6}, "1e20_per_cm3_as_percent_of_the_atoms": 0.21}, "series": ["Defects on Ge's site in ordered SiGe, at a charge of +2, as scatterers of heat", "Se on Ge's site in ordered SiGe, at each charge, as a scatterer of heat", "Se on Ge's site in different crystals, at a charge of +2, as a scatterer of heat"], "method": {"programs": "VASP 6.6.1 for the forces, phono3py 4.13 for three-phonon scattering and the Boltzmann equation, FourPhonon 1.3 for four-phonon scattering, and our own scripts for the sum over the three lowest branches, isotope scattering (by Tamura's formula), relaxations, force constants and T-matrix", "steps": ["The defect's spin and starting structure were taken from a separate search of ours in VASP, among several structures. By that search's energies in r²SCAN, set against HSE06's band edges, this is its stable charge for Fermi levels from 0 to 0.34 eV above the valence-band top, in a gap of 1.09 eV.", "It was relaxed in r²SCAN in supercells of 64 and 216 sites, and from r²SCAN's structure in HSE06 and in PBEsol in 64, each at that method's own lattice constants, in a uniform background charge. Since one k-point can distort a defect in the small supercell, r²SCAN relaxed it there with 4 symmetric ones, and the force that one alone then leaves was taken out of the other two methods' relaxations. Its distances and stretching constants are given for the large supercell in r²SCAN, and for the small one in the other two.", "In each of those, force constants were calculated for the guest and its first neighbours, and for any far-moved or spin-bearing atoms and their neighbours, by moves of ±0.02 Å, with symmetry used for equivalent atoms. In r²SCAN's small supercell that was done for the nearest 17 atoms, out to about the second neighbours, and every method takes the outer ones' part from there. HSE06 and PBEsol take the change from the small supercell to the large one from r²SCAN. Further out, to about 11 Å, the change in the force constants comes from the defect's strain and the pure crystal's third-order constants.", "Each phonon's rate of scattering is the T-matrix's, which holds to all orders for one defect in an endless crystal (after Mingo and others, 2010). It's averaged over the defect's orientations, multiplied by the concentration, and added to the phonon's other rates. A rate that is given for a frequency is a weighted mean over the phonons within about 12% of it, each scaled to it as the fourth power (or within about 20% and as the square, for the pure crystal's). So near a sharp resonance it can be far from the rate at that very frequency. Mass and bonds interfere, so their separate parts don't add up to the whole. A resonance here is a frequency at which one scattering channel's phase shift rises through an odd multiple of π/2, where that channel scatters as strongly as it can. It may be sharp or very broad, and is counted only if the shift goes on by at least 0.1π before it falls back. The shifts are found with the crystal's spectrum smoothed over about 0.2% of its highest frequency, so a resonance that needs a sharper feature of that spectrum, such as a flat band's edge, isn't counted. In 200 tests on coarser grids of frequencies and wavevectors, 96% gave the same result within 3%. In the others the lowest resonance moved by up to 60%, or was found on only one grid.", "The pure crystal was relaxed in each method, at 0 K and with no thermal expansion. HSE06's was relaxed in r²SCAN with the hybrid's change in the forces and stress added, as found in a supercell of 64 atoms.", "Its harmonic force constants come from moving each atom by ±0.02 Å, in r²SCAN in a supercell of 216 atoms. HSE06's and PBEsol's are those, plus the method's own difference from r²SCAN in 64 atoms. Each supercell has one k-point, away from Γ, and a cutoff of 420 eV. The host's Ge has its d shell in the PAW core. The dipoles' long-range part has VASP's Born charges in PBEsol, and the electronic permittivity in r²SCAN from our DFT code.", "Its third- and fourth-order constants were fitted to the forces in small, randomly shaken supercells, in r²SCAN and in PBEsol. HSE06 has no fit of its own. It takes r²SCAN's, with the third order multiplied by 1.01, the ratio of the two methods' cubic forces in one shaken supercell.", "The conductivity is the lattice's alone, with three-phonon, four-phonon and natural isotope scattering, and is a mean over directions unless one is named. Relaxation times were summed over a mesh of 29,791 wavevectors, except in the three lowest branches, which our own script summed over 6,000 distinct ones that crowd towards Γ. There the three- and four-phonon rates are interpolated, with the three-phonon ones near Γ calculated on meshes two and four times as fine. For longer waves than were calculated, both are taken to fall as the square of the frequency. What the full solution of the Boltzmann equation adds to the relaxation times' result was taken from a mesh of 9,261 wavevectors, and the tunnelling between branches was added."], "known_error": "This method missed our pass mark against measurements at 300 K. For 11 impurities that give few free carriers, r²SCAN's added thermal resistivity is typically off by a factor of 1.6, either way, where the mark was 1.5. The worst three are off by 2.5 to 3, and the conductivity itself typically by 22%. Of 21 pairs of their samples that differ clearly, 15 are in the right order. A twelfth impurity gave no result. It's much worse for dopants that give free carriers. For five in Si, 3C-SiC and GaN, the measured added resistivity is typically four times r²SCAN's, and can be far more, probably because the carriers' own scattering is left out. So these values aren't those of a crystal with that many free carriers. The change in the force constants is cut off beyond the nearest atoms, in every method alike. Against r²SCAN's own forces for a frozen sound wave, on ten dopants, that put the bonds' part of the scattering off by about 10% in the middle of the acoustic band, and by a typical factor of 1.5 (2.7 at worst) at the lowest frequencies tested, either way. Against published calculations of 12 defects, r²SCAN's added resistivity is within 40% for nine. For three shallow dopants it's about two to four times smaller than theirs, which we haven't explained."}, "results": {"r²SCAN": {"mean_conductivity_at_300_K_without_free_carriers_W_per_m_K": {"pure": 128, "1e17 per cm³": 128, "1e18 per cm³": 127, "1e19 per cm³": 123, "1e20 per cm³": 96.1, "1e21 per cm³": 44.0}, "defects_per_cm3_that_lower_it_by": {"a tenth": 3e+19, "half": 3.9e+20}, "with_1e20_defects_per_cm3": {"fall_at_300_K_percent": 25, "added_thermal_resistivity_at_300_K_m_K_per_kW": 2.6, "conductivity_at_300_K_with_part_of_the_scattering_W_per_m_K": {"the change of mass alone": 126, "the change of the bonds alone": 97.0}, "other_conductivities_W_per_m_K": {"at 200 K": {"pure": 194, "with_defects": 139}, "at 400 K": {"pure": 95.0, "with_defects": 74.6}, "at 600 K": {"pure": 61.1, "with_defects": 51.2}, "with boundaries that limit free paths to 20 nm, at 300 K": {"pure": 10.5, "with_defects": 9.31}, "with boundaries that limit free paths to 100 nm, at 300 K": {"pure": 29.5, "with_defects": 23.9}, "with boundaries that limit free paths to 1000 nm, at 300 K": {"pure": 73.1, "with_defects": 54.1}}, "below_which_half_of_the_heat_is_carried_by_relaxation_times_at_300_K": {"frequency_THz": {"pure": 2.1}, "free_path_nm": {"pure": 780}}, "mean_scattering_rates_of_phonons_at_300_K_per_ns": {"0.5 THz": {"by_the_defects": 0.0042, "by_their_mass_alone": 7.4e-05, "by_their_bonds_alone": 0.0041, "in_the_pure_crystal": 0.74}, "1 THz": {"by_the_defects": 0.07, "by_their_mass_alone": 0.0013, "by_their_bonds_alone": 0.068, "in_the_pure_crystal": 1.9}, "1.5 THz": {"by_the_defects": 0.38, "by_their_mass_alone": 0.0079, "by_their_bonds_alone": 0.36, "in_the_pure_crystal": 2.6}, "2 THz": {"by_the_defects": 1.4, "by_their_mass_alone": 0.036, "by_their_bonds_alone": 1.3, "in_the_pure_crystal": 4.0}, "3 THz": {"by_the_defects": 14, "by_their_mass_alone": 0.58, "by_their_bonds_alone": 14, "in_the_pure_crystal": 22}, "4 THz": {"by_the_defects": 12, "by_their_mass_alone": 0.72, "by_their_bonds_alone": 12, "in_the_pure_crystal": 33}}}, "lowest_resonance": "none up to 4.8 THz, below which over 90% of the pure crystal's heat is carried", "the_guest's_neighbours": [{"to": "4 Si", "distance_Å": 2.53, "stretching_constant_eV_per_Å2": 2.2}], "Ge's_neighbours_in_the_pure_crystal": [{"to": "4 Si", "distance_Å": 2.4, "stretching_constant_eV_per_Å2": 7.3}], "principal_stiffnesses_against_moving_that_atom_alone_eV_per_Å2": {"Se": [7.0, 7.0, 7.0], "Ge in the pure crystal": [12.7, 12.7, 12.7]}}, "HSE06": {"mean_conductivity_at_300_K_without_free_carriers_W_per_m_K": {"pure": 133, "1e17 per cm³": 133, "1e18 per cm³": 133, "1e19 per cm³": 129, "1e20 per cm³": 101, "1e21 per cm³": 47.4}, "defects_per_cm3_that_lower_it_by": {"a tenth": 3.1e+19, "half": 4.2e+20}, "with_1e20_defects_per_cm3": {"fall_at_300_K_percent": 24, "added_thermal_resistivity_at_300_K_m_K_per_kW": 2.4, "conductivity_at_300_K_with_part_of_the_scattering_W_per_m_K": {"the change of mass alone": 132, "the change of the bonds alone": 102}, "other_conductivities_W_per_m_K": {"at 200 K": {"pure": 203, "with_defects": 147}, "at 400 K": {"pure": 99.5, "with_defects": 78.5}, "at 600 K": {"pure": 64.4, "with_defects": 54.0}, "with boundaries that limit free paths to 20 nm, at 300 K": {"pure": 10.7, "with_defects": 9.55}, "with boundaries that limit free paths to 100 nm, at 300 K": {"pure": 30.5, "with_defects": 24.6}, "with boundaries that limit free paths to 1000 nm, at 300 K": {"pure": 75.5, "with_defects": 56.0}}, "below_which_half_of_the_heat_is_carried_by_relaxation_times_at_300_K": {"frequency_THz": {"pure": 2.2}, "free_path_nm": {"pure": 810}}, "mean_scattering_rates_of_phonons_at_300_K_per_ns": {"0.5 THz": {"by_the_defects": 0.0038, "by_their_mass_alone": 7.2e-05, "by_their_bonds_alone": 0.0038, "in_the_pure_crystal": 0.68}, "1 THz": {"by_the_defects": 0.064, "by_their_mass_alone": 0.0013, "by_their_bonds_alone": 0.062, "in_the_pure_crystal": 1.9}, "1.5 THz": {"by_the_defects": 0.34, "by_their_mass_alone": 0.0077, "by_their_bonds_alone": 0.33, "in_the_pure_crystal": 2.6}, "2 THz": {"by_the_defects": 1.2, "by_their_mass_alone": 0.035, "by_their_bonds_alone": 1.2, "in_the_pure_crystal": 3.8}, "3 THz": {"by_the_defects": 14, "by_their_mass_alone": 0.58, "by_their_bonds_alone": 15, "in_the_pure_crystal": 22}, "4 THz": {"by_the_defects": 11, "by_their_mass_alone": 0.71, "by_their_bonds_alone": 12, "in_the_pure_crystal": 30}}}, "lowest_resonance": "none up to 4.9 THz, below which over 90% of the pure crystal's heat is carried", "the_guest's_neighbours": [{"to": "4 Si", "distance_Å": 2.52, "stretching_constant_eV_per_Å2": 2.6}], "Ge's_neighbours_in_the_pure_crystal": [{"to": "4 Si", "distance_Å": 2.4, "stretching_constant_eV_per_Å2": 7.7}], "principal_stiffnesses_against_moving_that_atom_alone_eV_per_Å2": {"Se": [7.7, 7.7, 7.7], "Ge in the pure crystal": [13.1, 13.1, 13.1]}}, "PBEsol": {"mean_conductivity_at_300_K_without_free_carriers_W_per_m_K": {"pure": 107, "1e17 per cm³": 107, "1e18 per cm³": 107, "1e19 per cm³": 104, "1e20 per cm³": 83.7, "1e21 per cm³": 40.4}, "defects_per_cm3_that_lower_it_by": {"a tenth": 3.6e+19, "half": 4.8e+20}, "with_1e20_defects_per_cm3": {"fall_at_300_K_percent": 22, "added_thermal_resistivity_at_300_K_m_K_per_kW": 2.6, "conductivity_at_300_K_with_part_of_the_scattering_W_per_m_K": {"the change of mass alone": 106, "the change of the bonds alone": 84.2}, "other_conductivities_W_per_m_K": {"at 200 K": {"pure": 168, "with_defects": 124}, "at 400 K": {"pure": 77.5, "with_defects": 63.3}, "at 600 K": {"pure": 48.1, "with_defects": 41.9}, "with boundaries that limit free paths to 20 nm, at 300 K": {"pure": 9.7, "with_defects": 8.64}, "with boundaries that limit free paths to 100 nm, at 300 K": {"pure": 26.1, "with_defects": 21.4}, "with boundaries that limit free paths to 1000 nm, at 300 K": {"pure": 61.0, "with_defects": 46.8}}, "below_which_half_of_the_heat_is_carried_by_relaxation_times_at_300_K": {"frequency_THz": {"pure": 1.9}, "free_path_nm": {"pure": 840}}, "mean_scattering_rates_of_phonons_at_300_K_per_ns": {"0.5 THz": {"by_the_defects": 0.0052, "by_their_mass_alone": 9.3e-05, "by_their_bonds_alone": 0.0051, "in_the_pure_crystal": 0.9}, "1 THz": {"by_the_defects": 0.087, "by_their_mass_alone": 0.0017, "by_their_bonds_alone": 0.084, "in_the_pure_crystal": 2.1}, "1.5 THz": {"by_the_defects": 0.48, "by_their_mass_alone": 0.011, "by_their_bonds_alone": 0.46, "in_the_pure_crystal": 2.7}, "2 THz": {"by_the_defects": 2.1, "by_their_mass_alone": 0.067, "by_their_bonds_alone": 2.0, "in_the_pure_crystal": 7.5}, "3 THz": {"by_the_defects": 27, "by_their_mass_alone": 0.8, "by_their_bonds_alone": 28, "in_the_pure_crystal": 34}, "4 THz": {"by_the_defects": 10, "by_their_mass_alone": 0.71, "by_their_bonds_alone": 10, "in_the_pure_crystal": 35}}}, "lowest_resonance": "none up to 4.4 THz, below which over 90% of the pure crystal's heat is carried", "the_guest's_neighbours": [{"to": "4 Si", "distance_Å": 2.52, "stretching_constant_eV_per_Å2": 2.5}], "Ge's_neighbours_in_the_pure_crystal": [{"to": "4 Si", "distance_Å": 2.41, "stretching_constant_eV_per_Å2": 7.2}], "principal_stiffnesses_against_moving_that_atom_alone_eV_per_Å2": {"Se": [6.7, 6.7, 6.7], "Ge in the pure crystal": [12.0, 12.0, 12.0]}}}, "agreement": "At 300 K, 1e20 of these defects per cm³ lower the mean conductivity by 25% in r²SCAN, 24% in HSE06 and 22% in PBEsol. So the methods agree closely on the added resistivity, whose largest value is 1.10 times the smallest. Beside that of the Ge that it replaces, the guest's mean stiffness is 45% lower in r²SCAN, 41% lower in HSE06 and 44% lower in PBEsol. In every method the change of the bonds alone scatters more than that of mass. None of them has a resonance in the range that was searched.", "structure": {"host": {"cell_in_Å": {"r²SCAN": {"a": 5.553}, "HSE06": {"a": 5.546}, "PBEsol": {"a": 5.56}}, "sites_in_r²SCAN": [["Ge", "4a", 0.0, 0.0, 0.0], ["Si", "4c", 0.25, 0.25, 0.25]], "starting_structure": "a calculated one from the Materials Project"}, "the_guest's_place_in_r²SCAN_as_fractions_of_the_cell": [0.0, 0.0, 0.0], "nearby_atoms_in_r²SCAN_in_Å_from_the_guest_with_x_along_a_and_y_in_the_plane_of_a_and_b": [["Se", 0.0, 0.0, 0.0], ["Si", 1.46, 1.46, 1.46], ["Si", -1.46, -1.46, 1.46], ["Si", -1.46, 1.46, -1.46], ["Si", 1.46, -1.46, -1.46], ["Ge", 2.79, 2.79, -0.03], ["Ge", -2.79, -2.79, -0.03], ["Ge", -2.79, -0.03, -2.79], ["Ge", 0.03, 2.79, -2.79], ["Ge", 2.79, -0.03, 2.79], ["Ge", 0.03, -2.79, 2.79], ["Ge", 2.79, -2.79, 0.03], ["Ge", -0.03, -2.79, -2.79], ["Ge", 2.79, 0.03, -2.79], ["Ge", -2.79, 2.79, 0.03], ["Ge", -2.79, 0.03, 2.79], ["Ge", -0.03, 2.79, 2.79]]}, "notes": {"on all the methods": ["These values are for this defect alone, spread at random, with no clusters or precipitates. The higher concentrations may be far more than the crystal can dissolve.", "A charged defect comes with free carriers or with other defects that balance its charge, and their own scattering is left out, as is any heat that carriers conduct. For a shallow dopant, the free carriers can scatter more than the dopant does.", "Spin–orbit coupling is left out.", "In r²SCAN, the added resistivity at 1e20 per cm³ changes by 0.87% without the finest mesh of wavevectors, by relaxation times, and by 3.7% if the second neighbours' own force constants come from the strain alone.", "In the small supercell, one k-point leaves a force of up to 0.13 eV/Å in r²SCAN on the structure that was relaxed with several. So the defect feels its periodic images strongly there, and the other methods' differences from r²SCAN are less sure.", "The real material's atoms are disordered, which scatters phonons strongly. This ordered model conducts much better, so a defect lowers its conductivity by a larger share.", "The pure crystal's own force constants and scattering rates were calculated once beforehand, in 105 core-hours, which the runs below leave out.", "VASP prints its BRMIX warning once in a charged cell's first, rough run, since that starts from neutral atoms' density. That one is harmless."], "on r²SCAN": ["Left free, it lost some of the symmetry of r²SCAN's structure in the small supercell, but gained under 1 meV by that. The single k-point lacks that symmetry too and is the likely cause, so it was relaxed again with the symmetry held, and that is the structure used."]}, "run_times": ["r²SCAN relaxation in VASP, 3 runs (64 to 216 atoms): 383 to 1,055 s each on 32 vCPUs (AMD EPYC, Intel Xeon).", "r²SCAN relaxation in VASP (64 atoms): 39 s on 16 vCPUs (Intel Xeon).", "r²SCAN force constants in VASP (64 atoms): 479 s on 16 vCPUs (Intel Xeon).", "the change in the force constants, and the supercell's stability, 4 runs: 1 to 3 s each on 4 vCPUs (AMD EPYC, Intel Xeon).", "r²SCAN force constants in VASP, 2 runs (216 atoms): 911 to 1,887 s each on 32 vCPUs (AMD EPYC).", "the T-matrix, and the Boltzmann equation in phono3py, 3 runs: 291 to 322 s each on 16 vCPUs (AMD EPYC, Intel Xeon).", "the scattering's phase shifts, for any resonances, 3 runs: 97 to 109 s each on 16 vCPUs (AMD EPYC).", "HSE06 relaxation in VASP (64 atoms): 449 s on 16 vCPUs (AMD EPYC).", "HSE06 force constants in VASP (64 atoms): 864 s on 16 vCPUs (AMD EPYC).", "PBEsol relaxation in VASP (64 atoms): 65 s on 16 vCPUs (Intel Xeon).", "PBEsol force constants in VASP (64 atoms): 198 s on 16 vCPUs (AMD EPYC)."]}